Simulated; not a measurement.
{"material": "amorphous Si₀.₈Ta₀.₂O₂.₁ on GaN", "family": "amorphous insulators on GaN and silicon carbide", "design": {"channel": "GaN", "host": "Si", "guest": "Ta", "share": 0.2, "nitrogen": 0}, "what": "one cell of amorphous Si₀.₈Ta₀.₂O₂.₁", "formula": "Ta8O84Si32", "method": "Quenched from the melt with the learned potential PET-MAD, which also gave the vibrations, and relaxed with its cell in r²SCAN (our DFT code). The gap with vibrations is from one snapshot, so its difference from the gap at rest is noisy. A gap is at Γ. It passes over one filled level for every 20 anions, and up to as many empty ones that are spread over fewer than ten atoms. The optical permittivity is from r²SCAN in VASP.", "check_against_measurements": {"summary": "Barriers for holes were compared with 18 photoemission values from three groups, mostly of simple oxides on GaN. A change of insulator within one group's values was 0.63 eV off, against 1.03 eV for predicting no change, but among the metal oxides alone it was hardly better than predicting no change. Barriers for electrons failed the same check (1.6 eV off, no better than no change), and oxynitrides, the interface's own dipole and the other properties are unchecked.", "properties": {"barrier for holes": {"bar": "missed, with an error in a change of 0.63 eV, where 0.5 was allowed and predicting no change gives 1.03", "least_change_taken_as_resolved": "0.65 eV"}}, "failed": {"barrier for electrons": "an error in a change of 1.63 eV, against a bar of 0.50 and 1.60 for predicting no change"}}, "known_limit": "Against 12 measured cases on GaN and SiC, ten of this method's conduction edges were within about 0.8 eV, as often high as low. MgO's was about 3 eV too low, and that of an oxide of Al and Ti 1.5 eV too high. So a change in the barrier for electrons between insulators was no better than predicting none.", "caveats": ["By our own rule, a cell is partly crystallised if its cations' strongest Bragg peak is over half a perfect crystal's. Glassy ones have 0.15 to 0.4 of it, and some lie between.", "The hybrid's gaps of these glasses can miss those of real films by about 2 eV either way. Silica's is 9.9 eV against a measured 8.9 (Afanas'ev and Stesmans, 2000), and MgO's barriers on GaN are 2.3 eV for holes and 0.1 for electrons, against a measured 1.2 and 2.8 (Supardan and colleagues, 2019)."], "quench_ps": 13.8, "partly_crystallised": false, "density_g_cm3": 3.354, "optical_permittivity_zz": 2.531, "gap_ev": {"r2scan": 4.917, "hse06": 6.075, "dielectric_dependent_pbe0": 8.295, "dielectric_dependent_pbe0_with_vibrations": 7.857}, "cations": {"Si": {"anions_around": 4.0, "median_bond_angstrom": 1.623}, "Ta": {"anions_around": 5.375, "median_bond_angstrom": 1.935}}, "largest_force_left_ev_angstrom": 0.023, "structure_from_learned_potential": {"lattice_angstrom": [[12.322, 0.0, 0.0], [0.0, 12.322, 0.0], [0.0, 0.0, 12.322]], "sites_fractional": [["O", 0.3774, 0.9141, 0.2502], ["O", 0.2015, 0.2639, 0.5776], ["O", 0.9417, 0.658, 0.4512], ["Ta", 0.262, 0.6889, 0.6131], ["O", 0.2254, 0.7019, 0.8218], ["Si", 0.9267, 0.9666, 0.3487], ["Si", 0.8334, 0.5912, 0.4842], ["O", 0.7663, 0.7134, 0.9717], ["O", 0.1924, 0.7668, 0.014], ["O", 0.4124, 0.0211, 0.682], ["Si", 0.1558, 0.0471, 0.3607], ["Si", 0.6071, 0.4955, 0.791], ["O", 0.5631, 0.3993, 0.309], ["Ta", 0.889, 0.6941, 0.3019], ["O", 0.8703, 0.2562, 0.5446], ["O", 0.9364, 0.0819, 0.09], ["Si", 0.5327, 0.8389, 0.4058], ["O", 0.4027, 0.6578, 0.6689], ["Si", 0.0633, 0.5427, 0.1857], ["O", 0.0288, 0.3427, 0.0003], ["O", 0.4358, 0.763, 0.1053], ["Si", 0.7525, 0.7952, 0.0798], ["Si", 0.6777, 0.3821, 0.9798], ["O", 0.1004, 0.9534, 0.0303], ["Si", 0.424, 0.1449, 0.7332], ["Si", 0.3994, 0.6494, 0.1485], ["Si", 0.8287, 0.0249, 0.1375], ["O", 0.8965, 0.5395, 0.9462], ["O", 0.3531, 0.1039, 0.4702], ["O", 0.0201, 0.266, 0.2022], ["O", 0.2044, 0.0484, 0.6335], ["O", 0.2055, 0.9527, 0.4387], ["Si", 0.8049, 0.2011, 0.6434], ["O", 0.6097, 0.7503, 0.6827], ["O", 0.0734, 0.8454, 0.8513], ["O", 0.0864, 0.1779, 0.74], ["O", 0.7923, 0.8641, 0.6198], ["Si", 0.1458, 0.2734, 0.4591], ["O", 0.2069, 0.3227, 0.1353], ["O", 0.6339, 0.8431, 0.0832], ["O", 0.1789, 0.5516, 0.6579], ["O", 0.7982, 0.7195, 0.1778], ["Si", 0.1612, 0.8751, 0.9471], ["Si", 0.7687, 0.5871, 0.9408], ["Si", 0.2381, 0.3826, 0.2497], ["Si", 0.3614, 0.651, 0.3794], ["O", 0.1592, 0.4886, 0.2554], ["Ta", 0.3147, 0.9807, 0.5493], ["O", 0.3196, 0.6633, 0.2546], ["O", 0.7956, 0.3416, 0.9211], ["O", 0.175, 0.5031, 0.869], ["O", 0.6724, 0.2287, 0.2861], ["O", 0.5832, 0.4379, 0.6732], ["O", 0.0468, 0.9965, 0.3059], ["O", 0.1307, 0.7703, 0.6486], ["Si", 0.0345, 0.0631, 0.0083], ["O", 0.8278, 0.9061, 0.0798], ["Si", 0.914, 0.3584, 0.4758], ["Si", 0.4634, 0.4755, 0.2802], ["Ta", 0.9336, 0.4021, 0.9013], ["O", 0.0299, 0.6384, 0.7852], ["O", 0.0211, 0.6551, 0.2361], ["O", 0.6356, 0.8202, 0.4859], ["O", 0.7029, 0.2724, 0.6765], ["O", 0.1054, 0.5675, 0.0634], ["O", 0.2649, 0.9367, 0.8895], ["Si", 0.9174, 0.3455, 0.2264], ["O", 0.6359, 0.2974, 0.0701], ["O", 0.9052, 0.8386, 0.3334], ["O", 0.7693, 0.0789, 0.61], ["O", 0.7582, 0.6563, 0.5701], ["O", 0.5972, 0.2998, 0.4915], ["O", 0.4645, 0.9494, 0.4379], ["Ta", 0.4029, 0.0576, 0.32], ["O", 0.0072, 0.4297, 0.7682], ["O", 0.2229, 0.3204, 0.3638], ["O", 0.7784, 0.597, 0.3621], ["Si", 0.1065, 0.7459, 0.7736], ["Si", 0.0959, 0.2705, 0.0945], ["O", 0.3361, 0.5883, 0.045], ["O", 0.9872, 0.065, 0.8866], ["Si", 0.6994, 0.7732, 0.5894], ["O", 0.53, 0.5997, 0.8138], ["O", 0.471, 0.2027, 0.3389], ["O", 0.4944, 0.5666, 0.1892], ["O", 0.3036, 0.1971, 0.7483], ["O", 0.5131, 0.0498, 0.2044], ["Si", 0.5005, 0.7079, 0.7428], ["Si", 0.199, 0.1734, 0.6727], ["O", 0.0446, 0.3567, 0.476], ["Ta", 0.4154, 0.952, 0.8672], ["Si", 0.1019, 0.5271, 0.7601], ["Si", 0.98, 0.1052, 0.7635], ["Si", 0.5733, 0.2782, 0.3602], ["O", 0.1074, 0.1528, 0.4252], ["O", 0.3233, 0.8305, 0.59], ["O", 0.8784, 0.3456, 0.3501], ["O", 0.5914, 0.3991, 0.8817], ["Si", 0.5903, 0.3129, 0.623], ["O", 0.8393, 0.0232, 0.2689], ["O", 0.4968, 0.2338, 0.6711], ["Si", 0.7089, 0.2304, 0.1603], ["O", 0.2615, 0.6539, 0.4658], ["O", 0.3634, 0.4075, 0.2303], ["O", 0.9057, 0.9889, 0.4757], ["O", 0.5824, 0.8464, 0.2857], ["O", 0.9513, 0.0039, 0.6835], ["Si", 0.8541, 0.9781, 0.5957], ["O", 0.2529, 0.0868, 0.2791], ["O", 0.9553, 0.4657, 0.1865], ["O", 0.4192, 0.5331, 0.3902], ["O", 0.4609, 0.9489, 0.0039], ["Ta", 0.503, 0.899, 0.1593], ["O", 0.8598, 0.4684, 0.525], ["O", 0.7287, 0.5494, 0.8184], ["Ta", 0.2124, 0.6197, 0.9667], ["O", 0.4617, 0.8141, 0.8129], ["O", 0.82, 0.3027, 0.1525], ["O", 0.4508, 0.7376, 0.4162], ["O", 0.7298, 0.1087, 0.1138], ["O", 0.1197, 0.1602, 0.0315], ["O", 0.7051, 0.505, 0.0239], ["O", 0.465, 0.1013, 0.8518], ["O", 0.8817, 0.1939, 0.7514]]}, "structure_after_r2scan": {"lattice_angstrom": [[12.476, -0.302, -0.018], [-0.302, 12.13, -0.107], [-0.018, -0.107, 12.082]], "sites_fractional": [["O", 0.3919, 0.8966, 0.249], ["O", 0.2108, 0.2728, 0.5761], ["O", 0.947, 0.6559, 0.4486], ["Ta", 0.2624, 0.6768, 0.6138], ["O", 0.2242, 0.6975, 0.8136], ["Si", 0.9183, 0.9683, 0.3507], ["Si", 0.8389, 0.5891, 0.4881], ["O", 0.7837, 0.7056, 0.9659], ["O", 0.1863, 0.7623, 0.0124], ["O", 0.3892, 0.023, 0.6997], ["Si", 0.1506, 0.0385, 0.3656], ["Si", 0.6001, 0.4964, 0.7922], ["O", 0.557, 0.3929, 0.2978], ["Ta", 0.8856, 0.6918, 0.3001], ["O", 0.8719, 0.2544, 0.5562], ["O", 0.9377, 0.0847, 0.0894], ["Si", 0.5602, 0.8462, 0.3967], ["O", 0.4021, 0.6518, 0.6665], ["Si", 0.0599, 0.5552, 0.19], ["O", 0.0138, 0.3294, 0.99], ["O", 0.4363, 0.7581, 0.0847], ["Si", 0.7559, 0.7872, 0.073], ["Si", 0.6678, 0.3762, 0.9779], ["O", 0.098, 0.9524, 0.0325], ["Si", 0.4192, 0.1519, 0.7423], ["Si", 0.4032, 0.6447, 0.1387], ["Si", 0.8288, 0.0251, 0.1347], ["O", 0.8944, 0.5177, 0.9325], ["O", 0.3598, 0.0544, 0.4817], ["O", 0.0138, 0.2755, 0.2022], ["O", 0.1874, 0.0627, 0.6537], ["O", 0.1724, 0.9457, 0.4586], ["Si", 0.8024, 0.2081, 0.6576], ["O", 0.609, 0.7496, 0.6724], ["O", 0.0804, 0.8461, 0.8448], ["O", 0.0881, 0.2105, 0.7474], ["O", 0.7979, 0.8682, 0.63], ["Si", 0.1448, 0.2775, 0.4601], ["O", 0.1937, 0.3501, 0.1287], ["O", 0.638, 0.8295, 0.0648], ["O", 0.169, 0.5427, 0.6494], ["O", 0.7939, 0.7134, 0.1758], ["Si", 0.1615, 0.8748, 0.9496], ["Si", 0.7761, 0.5762, 0.9362], ["Si", 0.2294, 0.4021, 0.25], ["Si", 0.3825, 0.6605, 0.3811], ["O", 0.1556, 0.509, 0.2635], ["Ta", 0.2784, 0.9696, 0.5716], ["O", 0.3384, 0.6653, 0.2545], ["O", 0.7756, 0.3291, 0.9146], ["O", 0.163, 0.4953, 0.8622], ["O", 0.6652, 0.2227, 0.2844], ["O", 0.577, 0.4382, 0.6709], ["O", 0.0388, 0.9933, 0.3055], ["O", 0.1326, 0.7641, 0.6395], ["Si", 0.0389, 0.0645, 0.0134], ["O", 0.8294, 0.9035, 0.0774], ["Si", 0.9161, 0.3572, 0.484], ["Si", 0.4694, 0.4801, 0.2743], ["Ta", 0.9186, 0.3752, 0.8836], ["O", 0.0272, 0.6342, 0.7818], ["O", 0.0202, 0.6733, 0.2304], ["O", 0.661, 0.8162, 0.4742], ["O", 0.7022, 0.2802, 0.6821], ["O", 0.0969, 0.5631, 0.0619], ["O", 0.2706, 0.9368, 0.9015], ["Si", 0.9119, 0.3493, 0.2306], ["O", 0.6282, 0.2887, 0.0697], ["O", 0.8889, 0.8376, 0.3439], ["O", 0.766, 0.081, 0.6321], ["O", 0.7683, 0.6568, 0.5764], ["O", 0.6013, 0.3021, 0.4885], ["O", 0.5244, 0.9709, 0.4147], ["Ta", 0.4166, 0.039, 0.3215], ["O", 0.9928, 0.4223, 0.7524], ["O", 0.2128, 0.3302, 0.3596], ["O", 0.7795, 0.5888, 0.3659], ["Si", 0.1079, 0.7426, 0.767], ["Si", 0.0876, 0.2798, 0.0918], ["O", 0.3252, 0.5795, 0.0431], ["O", 0.9985, 0.0728, 0.8872], ["Si", 0.7083, 0.7722, 0.5883], ["O", 0.5302, 0.6038, 0.8147], ["O", 0.4642, 0.1957, 0.3467], ["O", 0.4984, 0.5633, 0.1721], ["O", 0.3076, 0.2157, 0.7559], ["O", 0.5197, 0.0432, 0.1969], ["Si", 0.5019, 0.7088, 0.7387], ["Si", 0.2002, 0.1932, 0.6819], ["O", 0.0449, 0.3551, 0.485], ["Ta", 0.417, 0.9556, 0.8644], ["Si", 0.0895, 0.5194, 0.7529], ["Si", 0.9869, 0.125, 0.7685], ["Si", 0.5695, 0.2752, 0.3573], ["O", 0.1112, 0.1519, 0.426], ["O", 0.322, 0.8275, 0.6005], ["O", 0.8772, 0.3394, 0.3574], ["O", 0.578, 0.3995, 0.884], ["Si", 0.5908, 0.3125, 0.622], ["O", 0.8356, 0.0246, 0.2686], ["O", 0.4978, 0.2265, 0.6656], ["Si", 0.7043, 0.2258, 0.1573], ["O", 0.279, 0.646, 0.4634], ["O", 0.3554, 0.4223, 0.2373], ["O", 0.8952, 0.0031, 0.4775], ["O", 0.5953, 0.8304, 0.2692], ["O", 0.9546, 0.0269, 0.6818], ["Si", 0.8525, 0.988, 0.6021], ["O", 0.2582, 0.0604, 0.2934], ["O", 0.9499, 0.476, 0.2006], ["O", 0.451, 0.5503, 0.3876], ["O", 0.4784, 0.9514, 0.9976], ["Ta", 0.5151, 0.8906, 0.1473], ["O", 0.8652, 0.468, 0.5337], ["O", 0.7244, 0.5447, 0.8138], ["Ta", 0.205, 0.6135, 0.9638], ["O", 0.4631, 0.8185, 0.8045], ["O", 0.814, 0.3056, 0.1537], ["O", 0.4589, 0.7615, 0.4252], ["O", 0.7315, 0.1047, 0.1076], ["O", 0.1249, 0.1643, 0.0439], ["O", 0.7081, 0.4994, 0.0242], ["O", 0.4668, 0.1127, 0.8594], ["O", 0.8858, 0.2136, 0.769]]}, "run_times": ["r²SCAN and HSE06 on the channel's crystal in our DFT code (4 atoms): 11 s on 16 vCPUs (Intel Xeon).", "melt, quench and vibrations of the glass with PET-MAD, 6 runs (124 atoms): 1,035 to 2,204 s each on 4 vCPUs (AMD EPYC, Intel Xeon).", "r²SCAN relaxation of the glass in our DFT code, 6 runs (124 atoms): 179 to 843 s each on 16 vCPUs (AMD EPYC).", "levels of the glass in our DFT code, once with HSE06 and twice with dielectric-dependent PBE0, 6 runs (124 atoms): 319 to 1,192 s each on 16 vCPUs (AMD EPYC, Intel Xeon).", "melt and quench of the insulator on the channel with PET-MAD, 10 runs (301 atoms): 680 to 3,142 s each on 16 vCPUs (AMD EPYC, Intel Xeon).", "r²SCAN relaxation of the stack in our DFT code, 10 runs (391 atoms): 357 to 990 s each on 16 vCPUs (AMD EPYC, Intel Xeon)."]}